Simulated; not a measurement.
{"formula": "Na3Ag2Sn4", "space_group": "C2/m", "property": "plasma frequency and Fermi velocity", "method": {"name": "r²SCAN", "program": "The DFT code and BoltzTraP2 26.3.1", "known_error": "In our tests on 28 metals, its plasma frequencies missed the measured ones by 13% in the median and were mostly too high, most of all in the magnets Fe and FeSn, at 1.7 and 2.6 times the measured."}, "notes": ["BoltzTraP2 interpolated the bands from 746 irreducible k-points. The sums over the Fermi surface are at 300 K, without spin–orbit coupling. The plasma frequency is Drude's, unscreened. All electrons are taken to have one mean free path λ, which isn't calculated. Correlations that make electrons heavier are left out."], "values": {"plasma_frequency_eV": 3.06, "rms_fermi_velocity_1e5_m_per_s": 7.2, "resistivity_times_mean_free_path_1e-16_ohm_m2": 39.8, "lowest_plasma_frequency_eV": 2.03, "highest_plasma_frequency_eV": 3.76, "resistivity_times_mean_free_path_along_best_axis_1e-16_ohm_m2": 26.0, "resistivity_times_mean_free_path_along_worst_axis_1e-16_ohm_m2": 85.1}, "structure": {"cell": {"a": 11.172, "b": 4.762, "c": 9.368, "beta": 114.63}, "sites": [["Na", "2a", 0, 0, 0], ["Na", "4i", 0.3188, 0, 0.3744], ["Ag", "4i", 0.4098, 0, 0.7385], ["Sn", "4i", 0.0165, 0, 0.3533], ["Sn", "4i", 0.2535, 0, 0.9048]], "relaxed_in": "r²SCAN", "starting_structure": "a calculated one from the Alexandria database"}, "ground_state": {"method": "r²SCAN", "program": "dft", "energy_above_hull_meV_per_atom": 4, "magnetic_order": "none"}, "notes_on_the_results": {"notes": ["The plasma frequency is 3.76 eV along b, 3.13 at 5° from c and 2.03 at 5° from the normal to the bc plane, with a root mean square of 3.06. On their own k-mesh, these sums have 0.17 states per eV and atom at the Fermi level.", "The resistivity times λ is 26.0 × 10⁻¹⁶ Ω m² along b, 39.7 at 3° from c and 85.1 at 3° from the normal to the bc plane, with a harmonic mean of 39.8."]}, "run_times": {"this_property": ["r²SCAN single point with band energies, 5 runs (9 atoms, 192 k-points): from 16 s (bands at 270 k-points) to 34 s (bands at 320 k-points) on 16 vCPUs (Intel Xeon), summing to 2.1 min.", "BoltzTraP2, band interpolation and Boltzmann transport, 3 runs (9 atoms, 4 bands): from 4 s (104 irreducible k-points) to 8 s (270 irreducible k-points) on 4 vCPUs (AMD EPYC), summing to 18 s.", "Together these used 35 vCPU-minutes."]}}